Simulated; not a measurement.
{"formula": "Sr2Rh4ZnSn3", "space_group": "P-4m2", "property": "electric field gradients and quadrupole couplings", "method": {"name": "r²SCAN", "program": "dft", "known_error": "In our tests on 74 crystals, 83 quadrupole couplings of various elements lay typically 10% from the measured ones, and within 25% four times in five, though small ones can be far off."}, "notes": ["The gradients are for atoms at rest. Vzz is the tensor's principal value of largest size. A coupling is the size of eQVzz/h, for the isotope's tabulated quadrupole moment Q (Stone, IAEA, INDC(NDS)-0833, 2021). A site's number counts its element's sites in the structure's order.", "Spin–orbit coupling is left out, which can move the gradients at and beside Sn. In our tests it moved some heavy elements' by next to nothing, and Bi's in Bi₂Se₃ by over half."], "caution": "Some of these results are doubtful; see the notes after them.", "values": {"sites": {"Sr": {"Vzz_1e21_V_per_m2": -0.77, "asymmetry": 0.5, "isotope": "87Sr", "quadrupole_coupling_size_MHz": 5.69, "highest_NQR_line_MHz": 0.93}, "Rh1": {"Vzz_1e21_V_per_m2": 1.61, "asymmetry": 0.0}, "Rh2": {"Vzz_1e21_V_per_m2": 2.09, "asymmetry": 0.0}, "Rh3": {"Vzz_1e21_V_per_m2": -2.85, "asymmetry": 0.59}, "Zn": {"Vzz_1e21_V_per_m2": 2.06, "asymmetry": 0.0, "Vzz_axis": "along c", "isotope": "67Zn", "quadrupole_coupling_size_MHz": 6.08, "highest_NQR_line_MHz": 1.82}, "Sn1": {"Vzz_1e21_V_per_m2": -4.59, "asymmetry": 0.0}, "Sn2": {"Vzz_1e21_V_per_m2": -6.97, "asymmetry": 0.06}}}, "structure": {"cell": {"a": 4.475, "c": 10.68}, "sites": [["Sr", "2g", 0, 0.5, 0.2508], ["Rh", "1a", 0, 0, 0], ["Rh", "1b", 0.5, 0.5, 0], ["Rh", "2g", 0, 0.5, 0.6244], ["Zn", "1c", 0.5, 0.5, 0.5], ["Sn", "1d", 0, 0, 0.5], ["Sn", "2g", 0, 0.5, 0.8715]], "relaxed_in": "r²SCAN", "starting_structure": "a calculated one from the Alexandria database"}, "ground_state": {"method": "r²SCAN", "program": "dft", "energy_above_hull_meV_per_atom": 20, "magnetic_order": "none"}, "notes_on_the_results": {"notes": ["At Sr, Rh1, Rh2, Rh3, Sn1 and Sn2, a coarser mesh of k-points may change the gradient by up to a quarter, or by 0.04 × 10²¹ V/m² where it is small."]}, "run_times": {"this_property": ["r²SCAN single point with electric field gradients (10 atoms, 1,960 k-points): 31 s on 16 vCPUs (AMD EPYC).", "r²SCAN single point with electric field gradients (10 atoms, 864 k-points): 57 s on 4 vCPUs (AMD EPYC).", "Together these used 12 vCPU-minutes."]}}